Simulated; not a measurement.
{"formula": "AgBiZnF6", "space_group": "P-31c", "property": "dielectric response", "method": {"name": "r²SCAN perturbation theory, at 0 K", "program": "dft", "known_error": "In our tests of r²SCAN on salts of Pb or Bi, without spin–orbit coupling, no electronic permittivity under 10 was compared with a measurement."}, "notes": ["The indices and the reflectance, at normal incidence, hold well below the gap and above the vibrations, and the polarisability is by Clausius and Mossotti's relation. A single permittivity is a mean over directions, and the single index and the reflectance follow from the mean electronic permittivity. The principal indices are listed lowest first, and the birefringence is their spread.", "Tensors have x along a and y in the plane of a and b, and a Born tensor is that of the atom at its site's listed position, with a row for each direction of the field.", "The listed frequencies are harmonic, at Γ and transverse, with each degenerate set given once, and a negative one is imaginary. Stability away from Γ wasn't calculated.", "The remaining notes are on the crystal's structure and ground state.", "r²SCAN puts Cu's and Ag's filled d levels too high, so such a compound's gap is typically 1 to 2 eV too narrow, and can close.", "With spin–orbit coupling a gap in r²SCAN is usually too narrow, so it needn't be nearer the real one than the gap without."], "values": {"static_permittivity": null, "electronic_permittivity": 2.78, "ionic_permittivity": null, "refractive_index": 1.67, "principal_refractive_indices": [1.599, 1.702, 1.702], "birefringence": 0.102, "reflectance_below_the_gap": 0.063, "electronic_polarisability_Å3_per_formula_unit": 12.2, "static_permittivity_tensor": null, "electronic_permittivity_tensor": [[2.9, 0, 0], [0, 2.9, 0], [0, 0, 2.56]], "born_charges_e": [{"site": "Ag", "mean": 1.42, "tensor": [[1.46, 0.12, 0], [-0.12, 1.46, 0], [0, 0, 1.35]]}, {"site": "Bi", "mean": 4.03, "tensor": [[4.52, 0, 0], [0, 4.52, 0], [0, 0, 3.06]]}, {"site": "Zn", "mean": 2.27, "tensor": [[2.56, 0, 0], [0, 2.56, 0], [0, 0, 1.69]]}, {"site": "F", "mean": -1.29, "tensor": [[-1.83, -0.25, 0.44], [-0.15, -1.01, -0.25], [0.53, -0.23, -1.02]]}], "infrared_active_frequencies_cm-1": [-67, 56, 65, 89, 98, 129, 149, 190, 195, 271, 271, 297, 329, 357], "permittivity_that_each_adds": null, "other_optical_frequencies_cm-1": [-47, 41, 67, 78, 125, 144, 157, 161, 186, 197, 200, 256, 275, 321, 343, 394, 400, 401, 415, 423], "highest_polar_longitudinal_frequency_cm-1": 425}, "structure": {"cell": {"a": 5.835, "c": 9.334}, "sites": [["Ag", "2b", 0, 0, 0], ["Bi", "2c", "1/3", "2/3", 0.25], ["Zn", "2d", "2/3", "1/3", 0.25], ["F", "12i", 0.0307, 0.3795, 0.6336]], "relaxed_in": "r²SCAN", "starting_structure": "a calculated one from the Alexandria database"}, "ground_state": {"method": "r²SCAN", "program": "dft", "energy_above_hull_meV_per_atom": 95, "magnetic_order": "none"}, "notes_on_the_results": {"notes": ["The static permittivity is too unsure to count as a result. A vibration at Γ is imaginary, at 67i cm⁻¹, so in r²SCAN the crystal would distort, unless zero-point motion or heat holds it. The ions' response holds only at a minimum. Moving the atoms along the vibration at 67i cm⁻¹ would lower the space group to P31c. From the electrons and the real vibrations alone, the static permittivity would be 11.0 in the plane of a and b and 5.72 along c, with a mean of 9.23. That leaves out a polar vibration that came out imaginary or at zero, so a real crystal's value may be far higher for a field along that vibration's dipole.", "The lowest optical vibration's kinetic energy is 75% F and 13% Bi, and the highest one's 100% F.", "The structure's symmetry forbids piezoelectricity."]}, "run_times": {"this_property": ["r²SCAN DFPT Γ-point phonons, permittivity and Born charges with their ground state (18 atoms, 48 k-points, further k-points of its own for the field's response): 75 s on 16 vCPUs (Intel Xeon)."]}}